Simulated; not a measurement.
{"formula": "Pd6AuAl2", "space_group": "C2/m", "property": "electric field gradients and quadrupole couplings", "method": {"name": "r²SCAN", "program": "our DFT code", "known_error": "These runs use's own PAW data, which differ from the ground state's."}, "notes": ["The gradients are for atoms at rest. Vzz is the tensor's principal value of largest size. A coupling is the size of eQVzz/h, for the isotope's tabulated quadrupole moment Q (Stone, IAEA, INDC(NDS)-0833, 2021). A site's number counts its element's sites in the structure's order.", "Spin–orbit coupling is left out, which can move the gradients at and beside Au. In our tests it moved some heavy elements' by next to nothing, and Bi's in Bi₂Se₃ by over half."], "caution": "Some of these results are doubtful; see the notes after them.", "values": {"sites": {"Pd1": {"Vzz_1e21_V_per_m2": 3.69, "asymmetry": 0.65, "isotope": "105Pd", "quadrupole_coupling_size_MHz": 59.0, "highest_NQR_line_MHz": 16.5}, "Pd2": {"Vzz_1e21_V_per_m2": 4.7, "asymmetry": 0.39, "isotope": "105Pd", "quadrupole_coupling_size_MHz": 75.1, "highest_NQR_line_MHz": 21.9}, "Pd3": {"Vzz_1e21_V_per_m2": -2.66, "asymmetry": 0.87, "isotope": "105Pd", "quadrupole_coupling_size_MHz": 42.4, "highest_NQR_line_MHz": 11.5}, "Au": {"Vzz_1e21_V_per_m2": 10.8, "asymmetry": 0.96, "Vzz_axis": "along b", "isotope": "197Au", "quadrupole_coupling_size_MHz": 143, "highest_NQR_line_MHz": 81.7}, "Al": {"Vzz_1e21_V_per_m2": 1.12, "asymmetry": 0.32, "isotope": "27Al", "quadrupole_coupling_size_MHz": 3.96, "highest_NQR_line_MHz": 1.16}}}, "structure": {"cell": {"a": 8.589, "b": 3.889, "c": 8.302, "beta": 104.58}, "sites": [["Pd", "4i", 0.0083, 0, 0.3298], ["Pd", "4i", 0.3285, 0, 0.1161], ["Pd", "4i", 0.3368, 0, 0.4475], ["Au", "2a", 0, 0, 0], ["Al", "4i", 0.3202, 0, 0.7635]], "relaxed_in": "r²SCAN", "starting_structure": "a calculated one from the Alexandria database"}, "ground_state": {"method": "r²SCAN", "program": "our DFT code", "energy_above_hull_meV_per_atom": 59, "magnetic_order": "none"}, "notes_on_the_results": {"notes": ["By Löwdin's projections in our DFT code, Au's d orbitals hold 9.67 electrons, and dxy + dx²−y² − (dxz + dyz)/2 − dz² is 0.00, with z along the axis of Vzz. These counts move charge from anions to cations, so they compare only between sites with like neighbours, and to about 0.03 electron. A positive imbalance makes Vzz more positive, but uneven p orbitals, which aren't counted, often outweigh it.", "The gradient at Pd1, Pd2 and Pd3 is what is left of large parts that cancel. In our repeats of gradients over 0.3 × 10²¹ V/m² that passed our other checks, our DFT code's and VASP's sizes differed by over a quarter at 3 of 36 sites of Pd.", "The gradient at Au is less sure than the known error says. Those of linear gold(I) were 11 to 38% too small, and those of square-planar gold(III) up to 1.9 mm/s off, most of all where the measured one is near zero.", "At Pd1, Pd2, Pd3 and Al, a coarser mesh of k-points may change the gradient by up to a quarter, or by 0.04 × 10²¹ V/m² where it is small.", "Where the asymmetry is near 1, Vzz's sign and axis say little."]}, "run_times": {"this_property": ["Our DFT code, r²SCAN single point with electric field gradients (9 atoms, 3,072 k-points): 37 s on 16 vCPUs (Intel Xeon).", "Our DFT code, r²SCAN single point with electric field gradients on a coarser k-mesh as a check (9 atoms, 1,440 k-points): 2.6 min on 4 vCPUs (Intel Xeon).", "Our DFT code, r²SCAN single point (9 atoms, 675 k-points): 21 s on 16 vCPUs (Intel Xeon).", "Together these used 26 vCPU-minutes."]}}